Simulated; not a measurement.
{"formula": "C8H20O4P2Se5", "space_group": "P-1", "property": "orbital make-up of the electronic states", "method": {"name": "r²SCAN+rVV10, with Löwdin's projections of the states", "program": "our DFT code", "known_error": "In our tests on 61 crystals, our DFT code and VASP agreed within 0.05 eV on a centre and 1 point on a share nine times in ten, but another choice of orbitals often changes a share by 10 to 60% of itself, and typically moves a centre by 0.1 eV, or by 0.3 for an early metal's d and 0.7 for a metal's p."}, "notes": ["Our DFT code projects the states on free atoms' orbitals, made orthogonal by Löwdin's method, and our own script averages over energy, so counts and shares are approximate.", "A shell's centre is the mean energy of the middle 80% of its filled states, over all its element's atoms, and its marks are the means around their 10% and 90% points. Its count includes its share of the bonds, so a formally empty shell has one too.", "Energies are from the valence-band top, and states are counted down to −12 eV. A shell may have gaps between its marks, so its centre is a mean and needn't be a level. Weight in a distant band can pull a mark far out, and the centre too.", "The shares of the highest filled and the lowest empty state are means over any states that are degenerate with them. Those within 0.3 eV can differ, since a flatter band nearby can outweigh that state.", "The rest of the states lies in shells that aren't named, such as most elements' outer s, or in no orbital, as between the atoms.", "These states are calculated without spin–orbit coupling, which would split Se 4p.", "The remaining notes are on the crystal's structure and ground state.", "In a crystal of molecules, the gap in r²SCAN+rVV10 was typically 35 to 45% narrower than by G₀W₀ in our tests."], "caution": "Some of these results are doubtful; see the notes after them.", "structure": {"cell": {"a": 8.26, "b": 10.846, "c": 12.369, "alpha": 115.03, "beta": 108.78, "gamma": 91.29}, "sites": [["C", "2i", 0.0643, 0.4141, 0.3516], ["C", "2i", 0.0946, 0.0557, 0.8163], ["C", "2i", 0.1814, 0.0928, 0.956], ["C", "2i", 0.2471, 0.3922, 0.3635], ["C", "2i", 0.3328, 0.8045, 0.0561], ["C", "2i", 0.3728, 0.4664, 0.7949], ["C", "2i", 0.402, 0.9061, 0.1962], ["C", "2i", 0.4346, 0.4794, 0.1404], ["H", "2i", 0.0113, 0.3612, 0.3941], ["H", "2i", 0.037, 0.923, 0.2064], ["H", "2i", -0.0193, 0.376, 0.2512], ["H", "2i", 0.065, 0.5246, 0.4018], ["H", "2i", 0.0912, 0.9474, 0.7545], ["H", "2i", 0.1165, 0.0226, 0.978], ["H", "2i", 0.1733, 0.1986, 0.0167], ["H", "2i", 0.1931, 0.7672, 0.0218], ["H", "2i", 0.3181, 0.0826, 0.9794], ["H", "2i", 0.331, 0.4256, 0.4634], ["H", "2i", 0.3051, 0.446, 0.3238], ["H", "2i", 0.2978, 0.539, 0.8407], ["H", "2i", 0.3263, 0.441, 0.6932], ["H", "2i", 0.3584, 0.85, -0.0017], ["H", "2i", 0.3634, 0.5538, 0.1885], ["H", "2i", 0.3891, 0.4583, 0.0401], ["H", "2i", 0.376, 0.8605, 0.2541], ["H", "2i", 0.4063, 0.383, 0.1444], ["H", "2i", 0.3989, 0.7163, 0.0444], ["H", "2i", 0.4588, 0.0553, 0.7683], ["P", "2i", 0.1473, 0.2619, 0.7575], ["P", "2i", 0.4045, 0.1756, 0.3149], ["O", "2i", 0.1975, 0.1342, 0.782], ["O", "2i", 0.2381, 0.2441, 0.2901], ["O", "2i", 0.3099, 0.0224, 0.2141], ["O", "2i", 0.3407, 0.34, 0.8052], ["Se", "2i", 0.0232, 0.6283, 0.1642], ["Se", "2i", 0.043, 0.1917, 0.5436], ["Se", "2i", 0.2486, 0.0507, 0.4955], ["Se", "2i", 0.3714, 0.7442, 0.6945], ["Se", "2i", 0.4844, 0.1969, 0.515]], "relaxed_in": "r²SCAN+rVV10", "starting_structure": "a measured one from the Crystallography Open Database"}, "values": {"filled_shells": {"C 2p": {"electrons_per_atom": 3.1, "centre_eV": -5.2, "lower_mark_eV": -8.6, "upper_mark_eV": -3.0}, "H 1s": {"electrons_per_atom": 0.7, "centre_eV": -5.42, "lower_mark_eV": -10.6, "upper_mark_eV": -2.8}, "P 3p": {"electrons_per_atom": 1.7, "centre_eV": -5.74, "lower_mark_eV": -10.3, "upper_mark_eV": -1.5}, "O 2p": {"electrons_per_atom": 4.6, "centre_eV": -5.08, "lower_mark_eV": -9.4, "upper_mark_eV": -2.2}, "Se 4p": {"electrons_per_atom": 4.2, "centre_eV": -1.92, "lower_mark_eV": -5.3, "upper_mark_eV": -0.3}}, "shares_within_0.3_eV_of_the_valence_band_top_percent": {"Se 4p": 92, "O 2p": 2, "P 3p": 1, "C 2p": 1, "the rest": 4}, "shares_within_0.3_eV_of_the_conduction_band_bottom_percent": {"Se 4p": 86, "P 3p": 1, "the rest": 12}, "shares_of_the_highest_filled_state_percent": {"Se 4p": 92, "O 2p": 2, "P 3p": 1, "C 2p": 1, "the rest": 3}, "shares_of_the_lowest_empty_state_percent": {"Se 4p": 85, "P 3p": 1, "the rest": 13}}, "ground_state": {"method": "r²SCAN+rVV10", "program": "our DFT code", "energy_above_hull_meV_per_atom": 106, "magnetic_order": "none"}, "notes_on_the_results": {"notes": ["What a shell has below the lowest energy that is counted, as in the 2s bands of N, O and F, is left out, so its count can be short. That limit may run through a band here, so the marks and centres of H 1s and P 3p may depend on it."]}, "run_times": {"this_property": ["Our DFT code, r²SCAN+rVV10 single point with density of states (78 atoms, 36 k-points, 288-point k-mesh for the density of states): 15 min on 16 vCPUs (Intel Xeon)."]}}